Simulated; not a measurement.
{"formula": "CsCu2Mn3Te6", "space_group": "C2/m", "property": "electric field gradients and quadrupole couplings", "method": {"name": "r²SCAN+rVV10", "program": "dft", "known_error": "In our tests on 74 crystals, none a known magnet or with a U, 83 quadrupole couplings lay typically 10% from the measured ones, but small ones can be far off, and in four salts with nearly degenerate d orbitals Fe's Mössbauer splittings were mostly 1.6 to 3 times too large."}, "notes": ["The gradients are for atoms at rest. Vzz is the tensor's principal value of largest size. A coupling is the size of eQVzz/h, for the isotope's tabulated quadrupole moment Q (Stone, IAEA, INDC(NDS)-0833, 2021). A site's number counts its element's sites in the structure's order.", "Spin–orbit coupling is left out, which can move the gradients at and beside Te. In our tests it moved some heavy elements' by next to nothing, and Bi's in Bi₂Se₃ by over half.", "The gradients are those of the magnetic state, whose order, uneven filling of the orbitals or slight distortion can give a site a gradient or an asymmetry that the structure's symmetry forbids. Where it makes a site's atoms differ, the largest is given. An NQR line leaves out the hyperfine field of that order, which would split it.", "The remaining notes are on the crystal's structure and ground state.", "r²SCAN+rVV10 can give a metal moments that are too large, or that the real one lacks, and can choose the wrong order."], "caution": "Some of these results are doubtful; see the notes after them.", "values": {"sites": {"Cs": {"Vzz_1e21_V_per_m2": 7.14, "asymmetry": 0.57, "isotope": "133Cs", "quadrupole_coupling_size_MHz": 0.593, "highest_NQR_line_MHz": 0.123}, "Cu": {"Vzz_1e21_V_per_m2": 1.18, "asymmetry": 0.57, "Vzz_axis": "at 28° to its shortest bond (to Te)", "isotope": "63Cu", "quadrupole_coupling_size_MHz": 6.3, "highest_NQR_line_MHz": 3.31}, "Mn1": {"Vzz_1e21_V_per_m2": 2.65, "asymmetry": 0.01, "isotope": "55Mn", "quadrupole_coupling_size_MHz": 21.1, "highest_NQR_line_MHz": 6.34}, "Mn2": {"Vzz_1e21_V_per_m2": 1.79, "asymmetry": 0.94, "isotope": "55Mn", "quadrupole_coupling_size_MHz": 14.3, "highest_NQR_line_MHz": 3.82}, "Te1": {"Vzz_1e21_V_per_m2": -16.0, "asymmetry": 0.51}, "Te2": {"Vzz_1e21_V_per_m2": -18.6, "asymmetry": 0.25}, "Te3": {"Vzz_1e21_V_per_m2": -8.31, "asymmetry": 0.95}}}, "structure": {"cell": {"a": 17.476, "b": 4.041, "c": 9.903, "beta": 113.04}, "sites": [["Cs", "2a", 0, 0, 0], ["Cu", "4i", 0.2793, 0, 0.0912], ["Mn", "2c", 0, 0, 0.5], ["Mn", "4i", 0.2894, 0, 0.3654], ["Te", "4i", 0.1447, 0, 0.4331], ["Te", "4i", 0.2985, 0, 0.8481], ["Te", "4i", 0.4319, 0, 0.2939]], "relaxed_in": "r²SCAN+rVV10", "starting_structure": "a guess, made by putting other elements into another crystal's structure, and relaxing or resizing it with learned potentials"}, "ground_state": {"method": "r²SCAN+rVV10", "program": "dft", "energy_above_hull_meV_per_atom": 17, "magnetic_order": "ferromagnetic"}, "notes_on_the_results": {"notes": ["By Löwdin's projections, Cu's d orbitals hold 9.79 electrons, and dxy + dx²−y² − (dxz + dyz)/2 − dz² is +0.04, with z along the axis of Vzz. These counts move charge from anions to cations, so they compare only between sites with like neighbours, and to about 0.03 electron. A positive imbalance makes Vzz more positive, but uneven p orbitals, which aren't counted, often outweigh it.", "At Cs, Mn1, Mn2, Te1, Te2 and Te3, a coarser mesh of k-points may change the gradient by up to a quarter, or by 0.04 × 10²¹ V/m² where it is small.", "Where the asymmetry is near 1, Vzz's sign and axis say little."]}, "run_times": {"this_property": ["r²SCAN+rVV10 single point with electric field gradients, 2 runs (12 atoms, spin-polarised): 2.2 min (300 k-points) and 2.8 min (756 k-points) on 16 vCPUs.", "r²SCAN+rVV10 single point (12 atoms, 300 k-points, spin-polarised): 1.7 min on 16 vCPUs (Intel Xeon).", "Together these used 1.8 vCPU-hours."]}}